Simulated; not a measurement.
{"formula": "Cu2CdSnSeS3", "space_group": "Cm", "property": "surface energy and band edges", "of": {"face": "(1 0 0)", "terminations": ["Cu2CdSn, with SeS at 0.73 Å beneath it as cut", "2 S, with SeS at 0.20 Å beneath it as cut"]}, "method": {"name": "r²SCAN on a slab", "program": "dft"}, "notes": ["The cut breaks 3.7 Cu–S (2.31 Å), 1.8 Cd–S (2.55 Å) and 1.8 Sn–Se (2.55 Å) bonds per nm², for the two new faces together.", "The slab's two sides differ, so its energy and stress are their means, and any pair of numbers is in the order of the terminations.", "The slab is bare and stoichiometric. A learned potential (PET-OMat) chose its cut.", "The values leave out spin–orbit coupling.", "The remaining notes are on the crystal's structure and ground state.", "r²SCAN puts Cu's and Ag's filled d levels too high, so such a compound's gap is typically 0.6 to 1.1 eV too narrow, and can close."], "caution": "Some of these results are doubtful; see the notes after them.", "structure": {"cell": {"a": 7.983, "b": 7.986, "c": 6.79, "beta": 125.66}, "sites": [["Cu", "4b", 0, 0.2354, 0], ["Cd", "2a", 0.4931, 0, 0.4782], ["Sn", "2a", 0.9869, 0, 0.4844], ["Se", "2a", 0.3792, 0, 0.773], ["S", "2a", 0.8859, 0, 0.7622], ["S", "4b", 0.3524, 0.2596, 0.2079]], "relaxed_in": "r²SCAN", "starting_structure": "a calculated one from the Open Quantum Materials Database", "slab": {"atoms": 48, "thickness_A": 19.5, "surface_cell": {"a": 6.79, "b": 7.99, "gamma": 90.0}}}, "values": {"mean_surface_energy_J_per_m2": null, "ionisation_energy_eV": null, "electron_affinity_eV": null}, "ground_state": {"method": "r²SCAN", "program": "dft", "energy_above_hull_meV_per_atom": 17, "magnetic_order": "none"}, "notes_on_the_results": {"notes": ["As cut, the slab seems to have an electric field inside, from a polar cut or from charge that passes between its sides, and it wasn't relaxed. Another termination of this face needn't have one. Such a field tilts a slab's levels, and makes its energy depend on its thickness. So its figures are unreliable, and none is given as a value."], "on_the_method": {"known_error": "None applies, since it gives no value."}}, "run_times": {"this_property": ["The learned potential PET-OMat, first guess at the structure, which DFT may not use (8 atoms): 10 s on 4 vCPUs (AMD EPYC).", "The learned potential PET-OMat, screening and relaxations of candidate slabs, 4 runs (at most 128 atoms): from 45 s (1 face) to 2.8 min (13 faces) on 16 vCPUs, summing to 5.6 min.", "r²SCAN single point, 26 runs: from 20 s (16 atoms, 108 k-points) to 5.6 min (80 atoms, 35 k-points, cell with vacuum) on 16 vCPUs (AMD EPYC), summing to 36 min.", "r²SCAN single point, 6 runs: from 20 s (8 atoms, 225 k-points) to 39 s (24 atoms, 9 k-points, cell with vacuum) on 4 vCPUs (AMD EPYC), summing to 3.2 min.", "r²SCAN single point, 3 runs (8 atoms): from 14 s (175 k-points) to 1.9 min (1,120 k-points) on 4 vCPUs, summing to 2.5 min.", "r²SCAN relaxation in a fixed cell, 14 runs (cell with vacuum): from 22 s (24 atoms, 16 k-points, 4 steps) to 6.9 min (80 atoms, 20 k-points, 6 steps) on 16 vCPUs (AMD EPYC), summing to 20 min.", "HSE06 single point with band energies, 2 runs (8 atoms, 80 k-points): 23 s (bands at 1 k-point) and 36 s (bands at 5 k-points) on 16 vCPUs (AMD EPYC).", "HSE06 single point (8 atoms, 80 k-points): 68 s on 16 vCPUs (AMD EPYC).", "r²SCAN single point with band energies, 2 runs (8 atoms, bands at 1 k-point): 13 s (80 k-points) and 16 s (5×5×5 k-mesh) on 4 vCPUs (AMD EPYC).", "r²SCAN single point with band energies (40 atoms, 25 k-points, bands at 20 k-points, cell with vacuum): 81 s on 16 vCPUs (AMD EPYC).", "HSE06 single point, 5 runs (cell with vacuum): from 67 s (24 atoms, 9 k-points) to 4.8 min (48 atoms, 6 k-points) on 16 vCPUs (AMD EPYC), summing to 9.4 min.", "Together these used 20 vCPU-hours.", "These runs were for 7 cuts of its faces together."]}}